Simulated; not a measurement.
{"what": "the C 1s and Si 2p XPS lines at a defect", "defect": "a dangling bond on C, backed by three Si", "place": "0.4 Å into the 4H-SiC from interface 1, 4H-SiC(1-100) under SiO₂", "stack": "SiO₂ on 4H-SiC(1-100)", "series": ["XPS lines: the dangling bonds of one stack, in a stack of SiO₂ on 4H-SiC(1-100)"], "model": "The clean cell has 265 atoms and is 12.3 × 10.1 Å in the plane. It repeats 13 Å of 4H-SiC and 12 Å of amorphous SiO₂, with no vacuum. In the plane the 4H-SiC has r²SCAN's lattice constant (a = 3.078 Å). The film is one small, fully bonded network of about 2.2 g/cm³, which stands in for the glass. Interface 1 has seven Si–O, four C–Si and three C–O bonds to the film. Interface 2 has seven Si–O, five C–Si and two C–O bonds to the film. The cell is one of 48 networks that were annealed by switching bonds under a model of springs, with four H atoms on chosen sorts of site. The learned potential PET-MAD relaxed the lowest, and r²SCAN chose among eight for a low energy, a clean gap, a small field in the channel and a usual density. The cell was aged until 47 anneals and pushes with PET-MAD proposed nothing that r²SCAN put 0.01 eV lower. r²SCAN then relaxed its atoms and its period. A real interface has many local structures, and this is only one.", "method": "XPS binding energies by ΔSCF in VASP 6.6.1, with plane waves to 420 eV and PAW potentials, in the screened hybrid HSE06, the meta-GGA r²SCAN and the GGA PBEsol, each self-consistent. A binding energy is the total energy with one core electron taken from one atom, less the ground state's, with the atoms held. The valence electrons relax about the hole. The hole is spherical and has no spin, and the other core electrons are frozen, so there are no multiplets, spin–orbit splittings, satellites or widths. The structures were relaxed beforehand in our DFT code's HSE06. The runs have the one k-point (¼, ¼, ¼). The electron leaves the cell, and the hole's periodic images are removed by this study's own solution of Komsa and Pasquarello's model, with the layers' calculated optical permittivities. That leaves a lone hole at its nearest interface, with the thick layer on each side going on for ever, and with any layer of under 8.5 Å between them as it is. No layer has free carriers. The defect has the lowest form that a search found near its site, from starts that were built by rule or proposed by learned potentials. It's named as it was built, and its bonds show what it became. Only a few of the added and near atoms have a hole. Most near ones were picked for a bond to an added atom or for the largest change of their potential in our DFT code, so they aren't typical. Each charge has the spin that a search for lower electronic states found in our DFT code, and keeps it with the hole. Of the charges that stayed at the defect, those given are up to three that HSE06 has lowest as the Fermi level crosses the gap of 4H-SiC, with the one at its top, and the neutral one of a bare O vacancy. None under −4 was tried, and those over +4 only for some impurities and added protons. The defect's own images are removed by that model too, with static permittivities, and its cell is lined up with the clean stack at the far atoms. The PAW files are C, H, O and Si_GW. VASP's warning from BRMIX comes once, as a charged cell's run starts from neutral atoms' densities, and is harmless there. Where mixing didn't settle, a run went on by direct minimisation, and any error from FEXCP is that first try's.", "known_errors": "Against measurements, this study's HSE06 values (r²SCAN's at metals) were off on average by 0.32 eV (28.4%) in 55 shifts of atoms at interfaces or defects (with the right sign in 50 of the 51 of 0.3 eV or more), 0.33 eV (12.1%) in 16 shifts between layers (with the right sign in 16 of the 16 of 0.3 eV or more) and 0.42 eV (42% of a typical shift of 1 eV) in 38 lines counted from another element's or from a metal's Fermi level. Our marks are 25% with nine right signs in ten for each of the first two groups, and 0.5 eV for the third. By those, the first misses. Without GeO₂'s values, whose miss led us to change Ge's PAW file, the first group was 0.29 eV (26.6%) off, and the first misses. 49 more measured values have no calculated one. A measured peak's assignment to a bonding is itself often inferred, and some were measured on another shell, as Ga's and Ge's 3d. Of the shifts in the first two groups, Si's 36 were 0.20 eV (10.8%) off. As a test of the frozen core, HSE06's shifts between gas molecules were set against all-electron ΔSCF in PySCF: C 1s was, on average over 6 shifts, 0.09 eV (2%) off, mostly too large; Si 2p was, on average over 5 shifts, 0.26 eV (12%) too large. In r²SCAN, a cell of twice the area moved six shifts in three clean stacks by up to 0.04 eV (4% of a shift of 1 eV), and a 4 × 4 mesh of k-points by up to 0.01. A shift between two layers includes this model's interface dipole. Its error can only be judged from the band offsets, which have the functional's own error too. Over this study's defects the size checks average 0.02, 0.03 and 0.07 eV at charges 0, ±1 and ±2 (about 9, 3 and 6% of the initial-state changes), though far-reaching forms have none. At ±3 and ±4, where few have one, the correction for the defect's images averages 0.4 eV (25%). No higher charge has one, so those are the least sure. ", "notes": ["An unpaired electron splits the lines of the atoms that it lies on, and the values are of the mean.", "No value is given where it wasn't run, as r²SCAN's hole had drawn electrons into an empty level. That is so in HSE06 for C160 in charge 0.", "No value is given where the hole pulls an empty level under the filled ones, and draws electrons into it, which sudden photoemission need not do. That is so in r²SCAN and PBEsol for C160 in charge 0, and in PBEsol for Si158 in charge 0."], "conventions": "A shift is positive where the binding energy is higher, and counts from a layer's mean line in the clean stack: C 1s and Si 2p from that of the 4H-SiC. A mean line is that of the layer's regular inner atoms, with their mean initial state and the mean screening of up to three of them. A shift's initial-state part is that of the core's Kohn–Sham level in the ground state, and its final-state part is the rest, which comes from how the hole is screened. Each binding energy is calculated as a difference from the same line in a gas, and put on an absolute scale by the measured C 1s at 290.91 eV in CH₄ (as given in Huang, J. Chem. Theory Comput., 20, 7990, 2024) and Si 2p at 107.3 eV in SiH₄ (as given in Ozaki, arXiv:1607.05544, 2016). A shift uses no measured value. The valence edge of 4H-SiC is its bulk's, at the layer's middle in the clean stack, in each functional's own bands, and a crystal's includes spin–orbit coupling. Its distance from this cell's last filled level is our DFT code's, with r²SCAN's for PBEsol. A measurement from the Fermi level is higher by that level's height over the edge. An IAO charge is an atom's charge in our DFT code's intrinsic atomic orbitals, in HSE06, without the hole. Atoms keep their numbers in the clean stack. A depth counts from the plane that divides two layers, which an interface's own atoms can lie on either side of. Both interfaces are 4H-SiC(1-100) under SiO₂. Added atoms follow the last. A change is an atom's binding energy with the defect, less its own in the clean stack. Places in Å count from the defect's centre, with z across the layers. A size check is what a cell of twice the area, relaxed again, would add to a line's initial-state part, going by the potential at that atom in our DFT code's HSE06. The values don't include it.", "mean_lines_of_the_clean_stack": [{"line": "Si 2p", "layer": "4H-SiC", "inner_atoms": 40, "of_which_a_hole_counts_in_the_mean": 1, "shift_eV": "the zero", "Si 2p binding energy from the valence edge of 4H-SiC, eV": {"HSE06": 99.23, "r²SCAN": 99.6, "PBEsol": 99.8}, "standard_deviation_of_their_initial_state_shifts_in_PBEsol_eV": 0.05, "slope_of_the_layer's_initial_state_shifts_along_z_in_PBEsol_eV_per_nm": 0.02, "part of the line that is screening by the other layers, in the continuum model, eV": 0.04}, {"line": "C 1s", "layer": "4H-SiC", "inner_atoms": 40, "of_which_a_hole_counts_in_the_mean": 1, "shift_eV": "the zero", "C 1s binding energy from the valence edge of 4H-SiC, eV": {"HSE06": 281.51, "r²SCAN": 281.82, "PBEsol": 282.28}, "standard_deviation_of_their_initial_state_shifts_in_PBEsol_eV": 0.06, "slope_of_the_layer's_initial_state_shifts_along_z_in_PBEsol_eV_per_nm": 0.02, "part of the line that is screening by the other layers, in the continuum model, eV": 0.04}, {"line": "Si 2p", "layer": "amorphous SiO₂", "inner_atoms": 17, "of_which_a_hole_counts_in_the_mean": 3, "shift_eV": {"HSE06": 2.61, "r²SCAN": 2.68, "PBEsol": 2.49}, "Si 2p binding energy from the valence edge of 4H-SiC, eV": {"HSE06": 101.84, "r²SCAN": 102.28, "PBEsol": 102.3}, "standard_deviation_of_their_initial_state_shifts_in_PBEsol_eV": 0.27, "slope_of_the_layer's_initial_state_shifts_along_z_in_PBEsol_eV_per_nm": 0.3, "part of the line that is screening by the other layers, in the continuum model, eV": -0.21}], "the_same_atoms_in_the_clean_stack": [{"atom": "C160", "place": "0.2 Å into the 4H-SiC from interface 1", "bonds_angstrom": {"H161": 1.098, "Si137": 1.872, "Si158": 1.874, "Si149": 1.88}, "iao_charge": -1.03, "C 1s shift, eV": {"HSE06": 0.2, "r²SCAN": 0.25, "PBEsol": 0.18}, "parts_of_PBEsol's_shift_eV": {"initial_state": -0.27, "final_state": 0.45}}, {"atom": "Si158", "place": "0.1 Å into the 4H-SiC from interface 1", "bonds_angstrom": {"O251": 1.641, "C160": 1.874, "C140": 1.9, "C152": 1.908}, "iao_charge": 1.31, "Si 2p shift, eV": {"HSE06": 0.77, "r²SCAN": 0.79, "PBEsol": 0.73}, "parts_of_PBEsol's_shift_eV": {"initial_state": 0.36, "final_state": 0.37}}], "with_the_defect": [{"charge": "0", "net_spin_moment_mu_B": 1, "hirshfeld_spins_in_dft's_HSE06": {"C160": 0.62}, "Fermi levels at which our DFT code's HSE06 has it lowest of the charges that stayed at the defect, in eV over the valence edge of 4H-SiC where that layer comes nearest, in a gap of 3.13 eV": [0.0, 1.78], "place": "0.4 Å into the 4H-SiC from interface 1", "atoms_with_a_hole": [{"atom": "C160", "which": "0.0 Å from the defect's centre", "place": "0.4 Å into the 4H-SiC from interface 1", "bonds_angstrom": {"Si137": 1.843, "Si158": 1.849, "Si149": 1.852}, "bond_angles_degrees": [115, 116, 116], "iao_charge": -0.83, "size_check_eV": 0.0}, {"atom": "Si158", "which": "1.8 Å from the defect's centre", "place": "0.1 Å into the 4H-SiC from interface 1", "bonds_angstrom": {"O251": 1.636, "C160": 1.849, "C140": 1.898, "C152": 1.907}, "iao_charge": 1.31, "Si 2p shift, eV": {"HSE06": 0.73, "r²SCAN": 0.72}, "change_eV": {"HSE06": -0.05, "r²SCAN": -0.08}, "size_check_eV": 0.0}], "near_atoms_angstrom": {"C160": [0.0, 0.0, 0.0], "Si137": [1.57, 0.73, -0.62], "Si158": [0.02, -1.83, 0.25], "Si149": [-1.55, 0.67, -0.76], "O251": [0.08, -2.24, 1.83], "C123": [1.56, 0.07, -2.44], "C152": [-1.53, -2.42, -0.71], "C128": [-1.56, 0.05, -2.53], "C140": [1.55, -2.49, -0.66], "C138": [1.52, 2.62, -0.61], "C150": [-1.63, 2.54, -0.76], "C159": [-3.15, 0.09, 0.09], "C155": [3.19, 0.02, 0.11], "Si114": [0.01, 0.68, -3.35], "Si121": [1.54, -1.84, -2.45], "Si126": [-1.53, -1.83, -2.49], "Si135": [-0.03, 3.23, -1.52]}, "PBEsol's initial-state changes of the near atoms' lines, with no hole, eV": {"C160 1s": 0.51, "Si137 2p": -0.05, "Si158 2p": -0.07, "Si149 2p": -0.05, "O251 1s": 0.02, "C123 1s": 0.07, "C152 1s": 0.0, "C128 1s": 0.05, "C140 1s": -0.01, "C138 1s": 0.01, "C150 1s": 0.01, "C159 1s": 0.02, "C155 1s": 0.01, "Si114 2p": 0.02, "Si121 2p": 0.01, "Si126 2p": 0.01, "Si135 2p": 0.01}}, {"charge": "−1", "net_spin_moment_mu_B": 0, "Fermi levels at which our DFT code's HSE06 has it lowest of the charges that stayed at the defect, in eV over the valence edge of 4H-SiC where that layer comes nearest, in a gap of 3.13 eV": [1.78, 3.13], "place": "0.2 Å into the 4H-SiC from interface 1", "atoms_with_a_hole": [{"atom": "C160", "which": "0.0 Å from the defect's centre", "place": "0.2 Å into the 4H-SiC from interface 1", "bonds_angstrom": {"Si158": 1.782, "Si137": 1.784, "Si149": 1.791}, "bond_angles_degrees": [113, 113, 113], "iao_charge": -1.21, "C 1s shift, eV": {"HSE06": -2.31, "r²SCAN": -2.25, "PBEsol": -2.12}, "parts_of_PBEsol's_shift_eV": {"initial_state": -2.12, "final_state": 0.0}, "change_eV": {"HSE06": -2.51, "r²SCAN": -2.49, "PBEsol": -2.3}, "parts_of_PBEsol's_change_eV": {"initial_state": -1.85, "final_state": -0.45}, "size_check_eV": 0.01}, {"atom": "Si158", "which": "1.8 Å from the defect's centre", "place": "0.1 Å into the 4H-SiC from interface 1", "bonds_angstrom": {"O251": 1.663, "C160": 1.782, "C140": 1.929, "C152": 1.935}, "iao_charge": 1.27, "Si 2p shift, eV": {"HSE06": -0.39, "r²SCAN": -0.36, "PBEsol": -0.35}, "parts_of_PBEsol's_shift_eV": {"initial_state": -0.66, "final_state": 0.31}, "change_eV": {"HSE06": -1.16, "r²SCAN": -1.15, "PBEsol": -1.09}, "parts_of_PBEsol's_change_eV": {"initial_state": -1.02, "final_state": -0.07}, "size_check_eV": -0.01}], "near_atoms_angstrom": {"C160": [0.0, 0.0, 0.0], "Si158": [0.02, -1.78, 0.14], "Si137": [1.51, 0.67, -0.69], "Si149": [-1.48, 0.61, -0.81], "O251": [0.08, -2.36, 1.7], "C152": [-1.53, -2.44, -0.81], "C123": [1.58, 0.05, -2.56], "C140": [1.56, -2.52, -0.76], "C128": [-1.56, 0.03, -2.63], "C138": [1.52, 2.58, -0.72], "C150": [-1.62, 2.5, -0.86], "C159": [-3.14, 0.06, -0.02], "C155": [3.18, -0.01, 0.0], "Si114": [0.01, 0.65, -3.44], "Si121": [1.55, -1.85, -2.54], "Si126": [-1.52, -1.85, -2.58], "Si157": [-3.09, -1.8, 0.02]}, "PBEsol's initial-state changes of the near atoms' lines, with no hole, eV": {"C160 1s": -1.85, "Si158 2p": -1.02, "Si137 2p": -0.92, "Si149 2p": -0.91, "O251 1s": -0.76, "C152 1s": -0.6, "C123 1s": -0.67, "C140 1s": -0.6, "C128 1s": -0.65, "C138 1s": -0.55, "C150 1s": -0.54, "C159 1s": -0.59, "C155 1s": -0.58, "Si114 2p": -0.49, "Si121 2p": -0.49, "Si126 2p": -0.49, "Si157 2p": -0.49}}], "agreement_of_the_functionals_on_the_changes": {"margin": 0.1, "all methods": {"on_each_atom's_sign": {"agree": 2, "disagree": 0, "too_close_to_tell": 1}, "on_each_pair's_order": {"agree": 3, "disagree": 0}}, "r²SCAN against HSE06": {"on_each_atom's_sign": {"agree": 2, "disagree": 0, "too_close_to_tell": 1}, "on_each_pair's_order": {"agree": 3, "disagree": 0}, "mean_difference": 0.0, "mean_absolute_difference_as_percent_of_the_mean_size": 1.6, "mean_absolute_difference_in_changes_between_atoms_as_percent_of_their_mean_size": 2.0}, "PBEsol against HSE06": {"on_each_atom's_sign": {"agree": 2, "disagree": 0}, "on_each_pair's_order": {"agree": 1, "disagree": 0}, "mean_difference": 0.14, "mean_absolute_difference_as_percent_of_the_mean_size": 7.6, "mean_absolute_difference_in_changes_between_atoms_as_percent_of_their_mean_size": 10.4}}, "median minutes for one hole on 32 CPUs, with each functional starting from the last one's orbitals": {"PBEsol": 3.4, "r²SCAN": 4.0, "HSE06": 18.1}, "run_times": ["single points of the ground state in VASP, in PBEsol, then r²SCAN, then HSE06, 3 runs (264 to 265 atoms): 1,521 to 2,887 s each on 32 vCPUs (AMD EPYC).", "single points with a core hole in VASP, in PBEsol, then r²SCAN, then HSE06, 10 runs (264 to 265 atoms): 942 to 3,747 s each on 32 vCPUs (AMD EPYC).", "single points with a core hole in VASP, in PBEsol, then r²SCAN (264 atoms): 1,376 s on 32 vCPUs (AMD EPYC)."]}